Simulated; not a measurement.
{"formula": "C10H14AgNO6S", "space_group": "P2_1", "property": "band gap", "method": {"name": "HSE06, without phonons or spin–orbit coupling, but for the values that name the coupling", "program": "dft", "known_error": ""}, "caution": "The crystal's structure or ground state is in some doubt; see the notes after the results.", "structure": {"cell": {"a": 9.161, "b": 8.489, "c": 8.978, "beta": 118.56}, "sites": [["Ag", "2a", 0.2553, -0.0189, 0.2595], ["C", "2a", 0.0606, 0.6267, 0.0716], ["C", "2a", 0.0899, 0.5415, 0.2146], ["C", "2a", 0.1876, 0.6384, 0.0248], ["C", "2a", 0.2392, 0.4573, 0.3059], ["C", "2a", 0.2653, 0.3646, 0.4474], ["C", "2a", 0.3332, 0.5571, 0.1109], ["C", "2a", 0.3626, 0.4592, 0.2503], ["C", "2a", 0.4064, 0.2759, 0.5313], ["C", "2a", 0.4726, 0.7739, 0.5235], ["C", "2a", 0.4958, 0.8615, 0.6628], ["O", "2a", 0.0497, 0.9661, 0.3248], ["O", "2a", 0.2574, 0.6922, 0.6562], ["O", "2a", 0.2356, 0.9775, 0.6736], ["O", "2a", 0.2415, 0.2712, 0.8168], ["O", "2a", 0.4335, 1.0175, 0.1589], ["O", "2a", 0.4357, 0.831, 0.9187], ["N", "2a", 0.0925, 0.1928, 1.0324], ["H", "2a", -0.0036, 0.535, 0.2559], ["H", "2a", 0.0895, 0.284, 0.1035], ["H", "2a", 0.0944, 0.9648, 0.4476], ["H", "2a", 0.0482, 0.3984, 0.7248], ["H", "2a", 0.1628, 0.2159, 0.9749], ["H", "2a", 0.1713, 0.3644, 0.4882], ["H", "2a", 0.1656, 0.7078, 0.9145], ["H", "2a", 0.2467, 0.1689, 0.77], ["H", "2a", 0.4282, 0.9463, 0.0705], ["H", "2a", 0.3659, 0.6967, 0.4635], ["H", "2a", 0.3517, 0.2888, 0.9122], ["H", "2a", 0.4255, 0.2058, 0.6397], ["H", "2a", 0.4257, 0.568, 0.0693], ["H", "2a", 0.5504, 1.0389, 0.2347], ["S", "2a", 0.3445, 0.8376, 0.7323]], "relaxed_in": "r²SCAN+rVV10", "starting_structure": "a measured one from the Crystallography Open Database"}, "values": {"band_gap_eV": 3.17, "gap_type": "direct", "valence_top_at": "Γ", "conduction_bottom_at": "Γ", "least_direct_gap_eV": 3.17, "band_gap_with_spin_orbit_eV": 3.16}, "ground_state": {"method": "r²SCAN+rVV10", "program": "dft", "energy_above_hull_meV_per_atom": 179, "band_gap_eV": 2.4, "magnetic_order": "none"}, "notes_on_the_results": {"notes": ["The gap with spin–orbit coupling is HSE06's, less the 0.01 eV that the coupling takes from the gap in r²SCAN on this structure.", "The remaining notes are on the crystal's structure and ground state.", "The crystal's relaxation moved far from the starting structure.", "Its volume ends 10% smaller and its cell's c ends 6% shorter than in the measured structure from which it began. The calculation leaves out thermal and zero-point expansion."]}, "run_times": {"this_property": ["HSE06 single point with band energies (66 atoms, 20 k-points, bands at 7 k-points): 89 s on 32 vCPUs (Intel Xeon).", "r²SCAN single point, 2 runs (66 atoms): 14 s (16 k-points) and 44 s (72 k-points) on 16 vCPUs (Intel Xeon).", "r²SCAN single point with band energies, 2 runs (66 atoms, 16 k-points): 45 s (bands at 25 k-points) and 72 s (bands at 68 k-points) on 16 vCPUs (Intel Xeon).", "r²SCAN+SOC single point with band energies (66 atoms, 16 k-points, with a search for the band edges over many further k-points): 5.2 min on 16 vCPUs (Intel Xeon).", "Together these used 3.0 vCPU-hours.", "Of these, the runs added for a study of the band edges with spin–orbit coupling (methods run: r²SCAN, r²SCAN+SOC) used 2.2 vCPU-hours.", "A calculation may also rest on runs that weren't added for it."]}}